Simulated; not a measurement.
{"material": "AlAs₀.₀₆₂₅P₀.₁₈₇₅Sb₀.₇₅/ZnTe on GaSb(110)", "family": "junctions between semiconductors of different families", "design": {"substrate": "GaSb", "face": "110", "first": "AlAs0.0625P0.1875Sb0.75", "second": "ZnTe"}, "junction": "AlAs₀.₀₆₂₅P₀.₁₈₇₅Sb₀.₇₅/ZnTe on GaSb(110)", "substrate": "GaSb", "face": "110", "method": "VASP. Each layer is strained to the substrate's lattice and relaxed in r²SCAN+rVV10. Its band edges are HSE06's, plus the shift that spin–orbit coupling gives the valence edge in r²SCAN. A superlattice of the two, relaxed in r²SCAN, lines them up. An alloy's conduction edge is the centre of its lowest unfolded valley. Its valence edge comes from the centre of its cell's three top levels, split again by the standard three-band formula, with its parents' calculated splitting under this strain and the cell's own strength of spin–orbit coupling.", "check_against_measurements": {"summary": "Against 14 measured junctions between families, the barrier for holes missed by 0.38 eV on average and by up to 0.75. Ten have germanium or its tin alloy as one side, six of them from one laboratory, and all ten steps came out too large in size. Only two join a III–V to a II–VI, and both came out about 0.2 eV too small. The other two, with silicon and copper chloride, came out 0.6 eV too small, and silicon-rich layers were left out of these rules after that was seen. Ten were measured on (001), where the offset depends on the interface's make-up, and all were calculated on (110). Barriers for electrons missed by 0.34 on average, their changes were no better than predicting none, and the gaps weren't scored.", "properties": {"barrier for holes": {"bar": "missed, with values 0.38 eV off on average against a bar of 0.34, though its error in a change is 0.17 where predicting no change has 0.49", "least_change_taken_as_resolved": "0.65 eV"}}, "failed": {"barrier for electrons": "an error in a change of 0.34 eV, against a bar of 0.17 and 0.33 for predicting no change"}}, "limits": "The atoms are at rest and the interfaces abrupt. Each layer is taken as coherent and uniform, whether or not it could be grown so. This method's gaps are mostly too small, by up to about 0.3 eV in cubic III–V compounds, 0.5 in cubic II–VI ones and 0.9 in ZnO, so it can close a narrow gap that is really open. Real interfaces between families mix and dope each other, which is left out. Against the centre of the top levels in cells of 256 atoms, in r²SCAN without spin–orbit coupling, an alloy's valence edge was mostly within 0.04 eV, but up to 0.12 too low in alloys of very unlike anions, whose highest, partly localised level lay up to 0.18 above it. The small cell also mixes the valleys, so the conduction edge can lie 0.3 eV above the cell's lowest level, and is then uncertain by about 0.1.", "definition": "A barrier is the step in energy that a carrier meets in passing from the first layer into the second, as the mean of the superlattice's two interfaces. For electrons it is the second layer's conduction edge less the first's, and for holes the first layer's valence edge less the second's.", "barriers_eV": {"HSE06": {"electrons": 0.267, "holes": 0.463}, "HSE06 with spin–orbit coupling": {"electrons": 0.267, "holes": 0.316}}, "alignment_as_calculated": "of type I, with both carriers in the first layer, though its smaller barrier is near enough to zero for the method's error to change the type", "first_layer": {"material": "AlAs0.0625P0.1875Sb0.75", "cell": "one special quasirandom structure of 32 atoms", "unstrained_a_by_Vegards_law_A": 6.002, "mean_strain_in_plane_percent": 1.78, "strain_along_growth_axis_percent": -1.01, "mean_tensile_stress_in_plane_GPa": 2.4, "mean_bond_lengths_A": {"Al–As": 2.525, "Al–P": 2.457, "Al–Sb": 2.675}, "band_gap_eV": {"HSE06": 1.489, "HSE06 with spin–orbit coupling": 1.37}, "HSE06_valleys_above_conduction_edge_eV": {"X": [0.07, 0.05, 0.0], "Δ": [0.1, 0.08, 0.06], "L": [0.21, 0.22, 0.44, 0.42], "Γ": [0.39]}, "splitting_of_top_two_valence_bands_from_its_parents_under_this_strain_eV": 0.155, "small_cells_own_highest_level_above_the_valence_edge_eV": 0.015, "structure_before_relaxing": {"cell_A": [[8.639, 0.0, 0.0], [0.0, 12.218, 0.0], [0.0, 0.0, 8.399]], "symbols": ["Al", "As", "Al", "Sb", "Al", "Sb", "Al", "Sb", "Al", "Sb", "Al", "Sb", "Al", "Sb", "Al", "P", "Al", "Sb", "Al", "Sb", "Al", "Sb", "Al", "P", "Al", "Sb", "Al", "Sb", "Al", "Sb", "Al", "P"], "positions_A": [[0.0, 0.0, 1.05], [0.0, 1.527, 3.149], [2.16, 3.054, 3.149], [2.16, 4.582, 1.05], [0.0, 0.0, 5.249], [0.0, 1.527, 7.349], [2.16, 3.054, 7.349], [2.16, 4.582, 5.249], [0.0, 6.109, 1.05], [0.0, 7.636, 3.149], [2.16, 9.164, 3.149], [2.16, 10.691, 1.05], [0.0, 6.109, 5.249], [0.0, 7.636, 7.349], [2.16, 9.164, 7.349], [2.16, 10.691, 5.249], [4.32, 0.0, 1.05], [4.32, 1.527, 3.149], [6.48, 3.054, 3.149], [6.48, 4.582, 1.05], [4.32, 0.0, 5.249], [4.32, 1.527, 7.349], [6.48, 3.054, 7.349], [6.48, 4.582, 5.249], [4.32, 6.109, 1.05], [4.32, 7.636, 3.149], [6.48, 9.164, 3.149], [6.48, 10.691, 1.05], [4.32, 6.109, 5.249], [4.32, 7.636, 7.349], [6.48, 9.164, 7.349], [6.48, 10.691, 5.249]]}, "structure_after_relaxing": {"cell_A": [[8.639, 0.0, 0.0], [0.0, 12.218, 0.0], [0.0, 0.0, 8.402]], "symbols": ["Al", "As", "Al", "Sb", "Al", "Sb", "Al", "Sb", "Al", "Sb", "Al", "Sb", "Al", "Sb", "Al", "P", "Al", "Sb", "Al", "Sb", "Al", "Sb", "Al", "P", "Al", "Sb", "Al", "Sb", "Al", "Sb", "Al", "P"], "positions_A": [[-0.026, 0.111, 1.169], [-0.035, 1.489, 3.248], [2.047, 2.907, 3.19], [2.143, 4.564, 1.079], [-0.003, -0.152, 5.176], [-0.029, 1.497, 7.295], [2.16, 3.0, 7.328], [2.148, 4.579, 5.231], [-0.005, 6.173, 1.047], [-0.023, 7.688, 3.229], [2.159, 9.246, 3.332], [2.136, 10.721, 1.062], [-0.154, 5.97, 5.247], [-0.024, 7.688, 7.266], [2.144, 9.267, 7.162], [2.144, 10.731, 5.231], [4.341, 0.019, 1.051], [4.34, 1.503, 3.227], [6.575, 3.037, 3.313], [6.497, 4.564, 1.066], [4.319, -0.241, 5.237], [4.354, 1.497, 7.267], [6.488, 3.129, 7.179], [6.502, 4.548, 5.224], [4.325, 6.149, 1.064], [4.346, 7.69, 3.228], [6.482, 9.281, 3.312], [6.502, 10.718, 1.062], [4.482, 5.952, 5.23], [4.346, 7.687, 7.269], [6.497, 9.302, 7.182], [6.494, 10.737, 5.231]]}}, "second_layer": {"material": "ZnTe", "cell": "four atoms", "unstrained_a_by_Vegards_law_A": 6.087, "mean_strain_in_plane_percent": 0.36, "strain_along_growth_axis_percent": -0.27, "mean_tensile_stress_in_plane_GPa": 0.4, "mean_bond_lengths_A": {"Zn–Te": 2.64}, "band_gap_eV": {"HSE06": 2.219, "HSE06 with spin–orbit coupling": 1.953}, "HSE06_valleys_above_conduction_edge_eV": {"Γ": [0.0], "L": [0.4, 0.4, 0.45, 0.45], "Δ": [0.72, 0.72, 0.74], "X": [0.8, 0.8, 0.8]}, "r2SCAN_splitting_of_top_two_valence_bands_eV": 0.023, "structure_before_relaxing": {"cell_A": [[4.32, 0.0, 0.0], [0.0, 6.109, 0.0], [0.0, 0.0, 4.295]], "symbols": ["Zn", "Te", "Zn", "Te"], "positions_A": [[0.0, 0.0, 1.074], [0.0, 1.527, 3.221], [2.16, 3.054, 3.221], [2.16, 4.582, 1.074]]}, "structure_after_relaxing": {"cell_A": [[4.32, 0.0, 0.0], [0.0, 6.109, 0.0], [0.0, 0.0, 4.293]], "symbols": ["Zn", "Te", "Zn", "Te"], "positions_A": [[0.0, -0.002, 1.073], [-0.0, 1.529, 3.219], [2.16, 3.053, 3.219], [2.16, 4.583, 1.073]]}}, "superlattice_before_relaxing": {"cell_A": [[8.639, 0.0, 0.0], [0.0, 12.218, 0.0], [0.0, 0.0, 33.974]], "symbols": ["Al", "As", "Al", "Sb", "Al", "Sb", "Al", "Sb", "Al", "Sb", "Al", "Sb", "Al", "Sb", "Al", "P", "Al", "Sb", "Al", "Sb", "Al", "Sb", "Al", "P", "Al", "Sb", "Al", "Sb", "Al", "Sb", "Al", "P", "Al", "As", "Al", "Sb", "Al", "Sb", "Al", "Sb", "Al", "Sb", "Al", "Sb", "Al", "Sb", "Al", "P", "Al", "Sb", "Al", "Sb", "Al", "Sb", "Al", "P", "Al", "Sb", "Al", "Sb", "Al", "Sb", "Al", "P", "Zn", "Te", "Zn", "Te", "Zn", "Te", "Zn", "Te", "Zn", "Te", "Zn", "Te", "Zn", "Te", "Zn", "Te", "Zn", "Te", "Zn", "Te", "Zn", "Te", "Zn", "Te", "Zn", "Te", "Zn", "Te", "Zn", "Te", "Zn", "Te", "Zn", "Te", "Zn", "Te", "Zn", "Te", "Zn", "Te", "Zn", "Te", "Zn", "Te", "Zn", "Te", "Zn", "Te", "Zn", "Te", "Zn", "Te", "Zn", "Te", "Zn", "Te", "Zn", "Te", "Zn", "Te", "Zn", "Te", "Zn", "Te"], "positions_A": [[8.614, 0.111, 1.169], [8.604, 1.489, 3.248], [2.047, 2.907, 3.19], [2.143, 4.564, 1.079], [8.637, 12.066, 5.176], [8.611, 1.497, 7.295], [2.16, 3.0, 7.328], [2.148, 4.579, 5.231], [8.635, 6.173, 1.047], [8.616, 7.688, 3.229], [2.159, 9.246, 3.332], [2.136, 10.721, 1.062], [8.486, 5.97, 5.247], [8.616, 7.688, 7.266], [2.144, 9.267, 7.162], [2.144, 10.731, 5.231], [4.341, 0.019, 1.051], [4.34, 1.503, 3.227], [6.575, 3.037, 3.313], [6.497, 4.564, 1.066], [4.319, 11.977, 5.237], [4.354, 1.497, 7.267], [6.488, 3.129, 7.179], [6.502, 4.548, 5.224], [4.325, 6.149, 1.064], [4.346, 7.69, 3.228], [6.482, 9.281, 3.312], [6.502, 10.718, 1.062], [4.482, 5.952, 5.23], [4.346, 7.687, 7.269], [6.497, 9.302, 7.182], [6.494, 10.737, 5.231], [8.614, 0.111, 9.571], [8.604, 1.489, 11.65], [2.047, 2.907, 11.592], [2.143, 4.564, 9.481], [8.637, 12.066, 13.578], [8.611, 1.497, 15.697], [2.16, 3.0, 15.73], [2.148, 4.579, 13.633], [8.635, 6.173, 9.45], [8.616, 7.688, 11.631], [2.159, 9.246, 11.734], [2.136, 10.721, 9.464], [8.486, 5.97, 13.649], [8.616, 7.688, 15.668], [2.144, 9.267, 15.564], [2.144, 10.731, 13.633], [4.341, 0.019, 9.453], [4.34, 1.503, 11.629], [6.575, 3.037, 11.716], [6.497, 4.564, 9.468], [4.319, 11.977, 13.639], [4.354, 1.497, 15.669], [6.488, 3.129, 15.581], [6.502, 4.548, 13.626], [4.325, 6.149, 9.466], [4.346, 7.69, 11.63], [6.482, 9.281, 11.714], [6.502, 10.718, 9.465], [4.482, 5.952, 13.632], [4.346, 7.687, 15.671], [6.497, 9.302, 15.584], [6.494, 10.737, 13.634], [0.0, 12.216, 17.877], [0.0, 1.529, 20.024], [2.16, 3.053, 20.024], [2.16, 4.583, 17.877], [0.0, 12.216, 22.17], [0.0, 1.529, 24.316], [2.16, 3.053, 24.316], [2.16, 4.583, 22.17], [0.0, 12.216, 26.462], [0.0, 1.529, 28.609], [2.16, 3.053, 28.609], [2.16, 4.583, 26.462], [0.0, 12.216, 30.755], [0.0, 1.529, 32.901], [2.16, 3.053, 32.901], [2.16, 4.583, 30.755], [0.0, 6.107, 17.877], [0.0, 7.638, 20.024], [2.16, 9.162, 20.024], [2.16, 10.692, 17.877], [0.0, 6.107, 22.17], [0.0, 7.638, 24.316], [2.16, 9.162, 24.316], [2.16, 10.692, 22.17], [0.0, 6.107, 26.462], [0.0, 7.638, 28.609], [2.16, 9.162, 28.609], [2.16, 10.692, 26.462], [0.0, 6.107, 30.755], [0.0, 7.638, 32.901], [2.16, 9.162, 32.901], [2.16, 10.692, 30.755], [4.32, 12.216, 17.877], [4.32, 1.529, 20.024], [6.48, 3.053, 20.024], [6.48, 4.583, 17.877], [4.32, 12.216, 22.17], [4.32, 1.529, 24.316], [6.48, 3.053, 24.316], [6.48, 4.583, 22.17], [4.32, 12.216, 26.462], [4.32, 1.529, 28.609], [6.48, 3.053, 28.609], [6.48, 4.583, 26.462], [4.32, 12.216, 30.755], [4.32, 1.529, 32.901], [6.48, 3.053, 32.901], [6.48, 4.583, 30.755], [4.32, 6.107, 17.877], [4.32, 7.638, 20.024], [6.48, 9.162, 20.024], [6.48, 10.692, 17.877], [4.32, 6.107, 22.17], [4.32, 7.638, 24.316], [6.48, 9.162, 24.316], [6.48, 10.692, 22.17], [4.32, 6.107, 26.462], [4.32, 7.638, 28.609], [6.48, 9.162, 28.609], [6.48, 10.692, 26.462], [4.32, 6.107, 30.755], [4.32, 7.638, 32.901], [6.48, 9.162, 32.901], [6.48, 10.692, 30.755]]}, "superlattice_after_relaxing": {"cell_A": [[8.639, 0.0, 0.0], [0.0, 12.218, 0.0], [0.0, 0.0, 33.974]], "symbols": ["Al", "As", "Al", "Sb", "Al", "Sb", "Al", "Sb", "Al", "Sb", "Al", "Sb", "Al", "Sb", "Al", "P", "Al", "Sb", "Al", "Sb", "Al", "Sb", "Al", "P", "Al", "Sb", "Al", "Sb", "Al", "Sb", "Al", "P", "Al", "As", "Al", "Sb", "Al", "Sb", "Al", "Sb", "Al", "Sb", "Al", "Sb", "Al", "Sb", "Al", "P", "Al", "Sb", "Al", "Sb", "Al", "Sb", "Al", "P", "Al", "Sb", "Al", "Sb", "Al", "Sb", "Al", "P", "Zn", "Te", "Zn", "Te", "Zn", "Te", "Zn", "Te", "Zn", "Te", "Zn", "Te", "Zn", "Te", "Zn", "Te", "Zn", "Te", "Zn", "Te", "Zn", "Te", "Zn", "Te", "Zn", "Te", "Zn", "Te", "Zn", "Te", "Zn", "Te", "Zn", "Te", "Zn", "Te", "Zn", "Te", "Zn", "Te", "Zn", "Te", "Zn", "Te", "Zn", "Te", "Zn", "Te", "Zn", "Te", "Zn", "Te", "Zn", "Te", "Zn", "Te", "Zn", "Te", "Zn", "Te", "Zn", "Te", "Zn", "Te"], "positions_A": [[8.623, 0.117, 1.219], [8.602, 1.538, 3.264], [2.045, 2.952, 3.203], [2.138, 4.575, 1.077], [8.637, 12.116, 5.198], [8.613, 1.555, 7.303], [2.161, 3.059, 7.342], [2.149, 4.631, 5.24], [8.639, 6.147, 1.105], [8.612, 7.754, 3.223], [2.159, 9.304, 3.395], [2.133, 10.757, 1.147], [8.484, 6.026, 5.246], [8.616, 7.738, 7.274], [2.145, 9.315, 7.194], [2.145, 10.783, 5.282], [4.329, 0.024, 1.07], [4.344, 1.552, 3.22], [6.577, 3.089, 3.372], [6.499, 4.58, 1.146], [4.319, 12.032, 5.247], [4.353, 1.553, 7.276], [6.488, 3.182, 7.212], [6.502, 4.602, 5.268], [4.318, 6.106, 1.145], [4.348, 7.754, 3.231], [6.481, 9.358, 3.344], [6.503, 10.754, 1.084], [4.485, 6.006, 5.234], [4.344, 7.734, 7.278], [6.495, 9.348, 7.209], [6.493, 10.789, 5.271], [8.616, 0.158, 9.568], [8.605, 1.543, 11.634], [2.044, 2.963, 11.619], [2.143, 4.615, 9.502], [8.637, 12.131, 13.561], [8.605, 1.508, 15.694], [2.164, 2.982, 15.719], [2.146, 4.628, 13.674], [8.637, 6.223, 9.459], [8.617, 7.734, 11.642], [2.16, 9.294, 11.736], [2.138, 10.773, 9.481], [8.483, 6.031, 13.676], [8.612, 7.721, 15.716], [2.151, 9.245, 15.474], [2.144, 10.786, 13.624], [4.34, 0.071, 9.463], [4.338, 1.557, 11.639], [6.576, 3.087, 11.719], [6.497, 4.62, 9.487], [4.319, 12.04, 13.657], [4.36, 1.501, 15.731], [6.482, 3.114, 15.524], [6.504, 4.596, 13.631], [4.324, 6.197, 9.472], [4.345, 7.734, 11.633], [6.482, 9.327, 11.724], [6.502, 10.77, 9.482], [4.485, 6.002, 13.639], [4.349, 7.718, 15.677], [6.488, 9.302, 15.525], [6.495, 10.795, 13.635], [-0.019, 12.223, 17.804], [0.003, 1.476, 20.001], [2.16, 3.001, 20.015], [2.165, 4.573, 17.877], [-0.0, 12.166, 22.149], [-0.0, 1.472, 24.307], [2.16, 2.993, 24.302], [2.16, 4.53, 22.16], [-0.001, 12.164, 26.463], [-0.002, 1.467, 28.628], [2.159, 2.991, 28.586], [2.159, 4.53, 26.444], [-0.003, 12.139, 30.779], [0.003, 1.52, 32.911], [2.157, 3.097, 32.931], [2.161, 4.532, 30.717], [-0.002, 6.165, 17.795], [0.005, 7.576, 20.023], [2.16, 9.101, 19.956], [2.163, 10.66, 17.788], [0.002, 6.05, 22.165], [-0.0, 7.588, 24.304], [2.16, 9.113, 24.282], [2.16, 10.639, 22.116], [-0.001, 6.053, 26.448], [-0.001, 7.588, 28.595], [2.159, 9.112, 28.606], [2.159, 10.638, 26.445], [-0.001, 6.037, 30.726], [0.004, 7.613, 32.857], [2.15, 9.204, 33.025], [2.161, 10.623, 30.773], [4.338, 12.232, 17.841], [4.318, 1.482, 20.027], [6.481, 2.995, 19.956], [6.478, 4.571, 17.789], [4.323, 12.162, 22.159], [4.321, 1.474, 24.305], [6.481, 2.999, 24.284], [6.482, 4.526, 22.12], [4.321, 12.159, 26.449], [4.321, 1.471, 28.597], [6.48, 2.998, 28.606], [6.481, 4.526, 26.445], [4.32, 12.142, 30.734], [4.315, 1.524, 32.843], [6.481, 3.084, 32.992], [6.476, 4.526, 30.761], [4.326, 6.178, 17.777], [4.317, 7.577, 20.017], [6.481, 9.08, 19.99], [6.476, 10.653, 17.851], [4.321, 6.05, 22.161], [4.321, 7.587, 24.304], [6.481, 9.112, 24.29], [6.482, 10.637, 22.13], [4.321, 6.054, 26.453], [4.321, 7.589, 28.604], [6.48, 9.111, 28.599], [6.481, 10.638, 26.445], [4.319, 6.05, 30.748], [4.312, 7.609, 32.903], [6.485, 9.177, 32.994], [6.476, 10.62, 30.762]]}, "run_times": ["r²SCAN+rVV10 relaxation of a strained layer in VASP, 2 runs (4 to 32 atoms): 107 to 1,274 s each on 16 vCPUs (AMD EPYC).", "r²SCAN and HSE06 levels of a strained layer in VASP, 2 runs (4 to 32 atoms): 111 to 811 s each on 16 vCPUs (AMD EPYC, Intel Xeon).", "r²SCAN levels of a strained layer, without and with spin–orbit coupling, in VASP, 2 runs (4 to 32 atoms): 85 to 529 s each on 16 vCPUs (Intel Xeon).", "r²SCAN relaxation of the superlattice in VASP (128 atoms): 1,895 s on 60 vCPUs (AMD EPYC)."]}